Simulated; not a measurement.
{"formula": "Co8Ga", "space_group": "I4/mmm", "property": "Bader charges", "method": {"name": "r²SCAN, with Bader's analysis of the density", "program": "our DFT code", "known_error": "In our tests on over 100 crystals, our DFT code's and VASP's mean charges of an element differed by 0.01 e in the median, and by about 0.3 e at most, in perchlorates, where our DFT code's match a calculation with all the electrons."}, "notes": ["A Bader charge is not an oxidation state: in a salt it's usually smaller, and in an alloy it also counts how the atoms share the space.", "Our own script averages the atoms' charges, and gives any maximum of the density on a bond between two like atoms of a non-metal or metalloid to those atoms.", "Electrons between the atoms, as in an electride, count as an atom's unless the density has a maximum there.", "The remaining notes are on the crystal's structure and ground state.", "r²SCAN puts the magnetic metals Cr, Fe and Co too low in energy beside many of their compounds, so one that has been made can seem unstable, most of all where that element is among its competing phases.", "r²SCAN can give a metal moments that are too large, or that the real one lacks, and can choose the wrong order."], "values": {"mean_charges_e": {"Co": -0.02, "Ga": 0.18}, "mean_basin_volumes_Å3": {"Co": 11.0, "Ga": 12.0}}, "structure": {"cell": {"a": 7.51, "c": 3.543}, "sites": [["Co", "8h", 0.3279, 0.3279, 0], ["Co", "8i", 0.3391, 0, 0], ["Ga", "2a", 0, 0, 0]], "relaxed_in": "r²SCAN", "starting_structure": "a calculated one from the Alexandria database"}, "ground_state": {"method": "r²SCAN", "program": "our DFT code", "energy_above_hull_meV_per_atom": 23, "magnetic_order": "ferromagnetic"}, "run_times": {"this_property": ["Our DFT code, r²SCAN single point with Bader charges (9 atoms, 1,029 k-points, spin-polarised): 1.7 min on 4 vCPUs (AMD EPYC)."]}}